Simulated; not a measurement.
{"formula": "YRhZn", "space_group": "Pnma", "property": "electron–phonon coupling and superconductivity", "method": {"name": "Harmonic phonons and their coupling to the electrons by linear response in r²SCAN, without spin–orbit coupling, and then the isotropic Eliashberg equations, with an assumed μ* of 0.13, the conventional value (arXiv:cond-mat/9604124), which we take at the phonons' root mean square energy", "program": "dft", "known_error": "In our tests on 39 superconductors it gave 0.3 to 5.5 times the measured transition temperature, and typically 1.3 times, on 20 its λ was typically 1.5 times the value inferred from experiment, and a few metals that hardly superconduct, or don't, got transitions of up to 12 K."}, "notes": ["The mesh of phonons stands for a supercell 11 Å wide. The electrons' smearing of 0.4 eV, with which the phonons were calculated, can hide a weak charge-density wave. For the sums over the Fermi surface, the phonons and their coupling were interpolated onto a much denser mesh.", "With an eighth of the points on the mesh for the Fermi surface, λ comes out within 1%, and the transition within 0.1 K. The full mesh's density of states is within 3% of the converged one. The phonons' own mesh wasn't refined. At q = (0, 0, 0.5), q = (0, 0.5, 0.5), q = (0.5, 0, 0.5) and q = (0.5, 0.5, 0.5) in the reciprocal axes of the cell that is given, where a distortion would double the primitive cell, the phonons are merely interpolated, so an instability there could be missed.", "A transition temperature of zero means that none was found down to 0.1 K.", "Our own script gets the gap at 0 K, which is Δ and not 2Δ, from the isotropic transition by Mitrović's fit, the coherence length from that gap, and the penetration depth from λ and the plasma energy, as means over directions for a crystal without defects."], "caution": "Some of these results are doubtful; see the notes after them.", "structure": {"cell": {"a": 6.912, "b": 4.056, "c": 7.993}, "sites": [["Y", "4c", 0.0347, 0.25, 0.1859], ["Rh", "4c", 0.2605, 0.25, 0.8801], ["Zn", "4c", 0.1409, 0.25, 0.5652]], "relaxed_in": "r²SCAN", "starting_structure": "a calculated one from the Materials Project"}, "values": {"electron_phonon_coupling_lambda": 0.4, "lambda_by_the_element_that_moves": {"Y": 0.13, "Rh": 0.16, "Zn": 0.12}, "three_lowest_branches_share_of_lambda_percent": 21, "most_strongly_coupled_share_of_the_zone_that_gives_half_of_lambda_percent": 43, "superconducting_temperature_K": 0.24, "superconducting_temperature_at_other_mu_star_K": {"0.10": 0.56, "0.16": 0}, "superconducting_temperature_anisotropic_K": 0.27, "superconducting_temperature_by_mcmillans_formula_K": 0.28, "superconducting_temperature_by_allen_and_dynes_formula_K": 0.28, "superconducting_gap_meV": 0.036, "london_penetration_depth_nm": 59, "coherence_length_nm": 1900, "sommerfeld_coefficient_with_phonon_enhancement_mJ_per_K2_per_mol_of_formula_units": 5.0, "states_of_both_spins_at_fermi_level_per_eV_per_atom": 0.5, "plasma_energy_eV": 3.9, "root_mean_square_fermi_speed_1e6_m_per_s": 0.47, "coupling_weighted_logarithmic_mean_phonon_energy_meV": 12, "coupling_weighted_root_mean_square_phonon_energy_meV": 14, "lambda_times_mean_square_phonon_energy_meV2": 82, "phonon_energy_below_which_half_of_lambda_lies_meV": 13, "highest_phonon_energy_meV": 25}, "ground_state": {"method": "r²SCAN", "program": "dft", "energy_above_hull_meV_per_atom": 0, "magnetic_order": "none"}, "notes_on_the_results": {"notes": ["The anisotropic transition temperature is from equations that let the gap vary over the Fermi surface, and follow the density of states away from the Fermi level. At a quarter of that temperature, the middle 90% of the states at the Fermi level have gaps of 0.033 to 0.050 meV, a spread of 42% of their mean. With a transition under 1 K, that spread is unsure, and isn't among the values.", "The remaining notes are on the crystal's structure and ground state.", "Learned potentials relaxed some other structures of this formula and put them higher, and DFT didn't calculate them, so one may still be lower."]}, "run_times": {"this_property": ["r²SCAN single point (12 atoms, 54 k-points): 18 s on 4 vCPUs (Intel Xeon).", "r²SCAN single point (12 atoms, 400 k-points): 8 s on 16 vCPUs (AMD EPYC).", "r²SCAN relaxation (12 atoms, 168 k-points, 2 steps): 6 s on 16 vCPUs (AMD EPYC).", "r²SCAN DFPT electron–phonon coupling with its ground state, Boltzmann resistivity and Eliashberg equations (12 atoms, 216 k-points, 8-point q-mesh, 4,096-point fine k- and q-mesh): 2.3 h on 60 vCPUs (Intel Xeon).", "Together these used 140 vCPU-hours."]}}